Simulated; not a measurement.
{"material": "amorphous Hf₅₁Sc₄₉ oxide", "nominal_atomic_percent": {"Hf": 18.51, "O": 63.7, "Sc": 17.79}, "how_its_cells_were_made": "The learned potential PET-MAD-S 1.6 cooled 6 melts of about 101 atoms (starting temperature 3900 to 4400 K) at 86 to 97 K/ps, with its pressure corrected to DFT's, to 45% of their starting temperature, and then to 300 K in a few ps. VASP, in r²SCAN+rVV10 without spin, then relaxed each glass's atoms and volume at 0 K. Springs kept the hot anions from pairing. So fast a quench leaves more disorder than a real glass has, and the composition may really crystallise or unmix.", "cell": "Number 5 of 6. One cell's values scatter about the glass's.", "atoms_in_the_cell": {"Hf": 19, "O": 65, "Sc": 18}, "structure": {"method": "A learned potential's quench, last relaxed in r²SCAN+rVV10 by our DFT code.", "cubic_cell_side_angstrom": 10.675, "positions_angstrom": {"Hf": [[0.92, 6.85, 8.41], [1.2, 2.6, 5.37], [2.88, 1.8, 10.39], [9.12, 9.22, 9.77], [9.1, 4.51, 8.05], [0.29, 0.63, 1.82], [2.82, 8.25, 4.83], [7.87, 3.0, 0.26], [7.28, 2.55, 5.34], [1.31, 9.75, 7.05], [8.81, 7.61, 6.6], [7.83, 0.17, 2.41], [9.57, 6.23, 0.87], [4.56, 0.72, 5.71], [1.68, 9.36, 10.34], [6.57, 6.54, 9.23], [1.98, 6.86, 1.99], [7.71, 5.71, 4.02], [7.24, 0.26, 7.81]], "O": [[0.39, 1.56, 3.77], [8.38, 1.54, 3.87], [8.38, 1.13, 6.31], [6.9, 9.24, 3.23], [1.58, 2.6, 8.96], [2.98, 3.83, 0.32], [2.54, 7.64, 0.31], [8.94, 9.12, 5.25], [9.23, 1.72, 1.45], [10.29, 5.54, 9.61], [4.33, 6.93, 5.25], [9.72, 10.09, 2.95], [0.85, 5.21, 1.26], [5.74, 1.56, 4.26], [7.58, 3.67, 7.02], [7.99, 6.71, 2.33], [6.92, 1.88, 9.45], [1.19, 2.33, 1.03], [5.38, 9.63, 1.16], [5.98, 3.91, 1.07], [2.93, 1.86, 6.23], [2.01, 7.06, 6.51], [1.03, 9.37, 4.94], [1.39, 6.95, 4.01], [3.21, 8.24, 2.85], [1.13, 0.06, 8.77], [2.34, 8.44, 8.55], [5.87, 1.78, 6.88], [4.13, 1.44, 1.35], [2.24, 5.28, 8.57], [4.27, 9.89, 4.3], [4.61, 4.41, 6.74], [2.26, 4.36, 5.82], [0.08, 7.98, 9.94], [10.63, 7.56, 1.93], [0.43, 0.82, 6.39], [5.04, 5.17, 9.13], [0.66, 4.05, 3.85], [6.05, 4.35, 4.08], [5.17, 7.55, 8.11], [9.54, 6.55, 4.73], [4.22, 2.43, 9.02], [8.95, 4.36, 1.51], [6.73, 1.57, 1.48], [10.28, 5.97, 7.08], [9.64, 3.05, 9.51], [10.5, 8.47, 7.45], [8.17, 7.37, 10.44], [3.49, 3.1, 3.62], [5.66, 6.86, 0.39], [7.94, 9.8, 0.65], [10.54, 10.25, 0.22], [7.94, 8.85, 8.02], [5.91, 10.12, 9.08], [10.57, 3.31, 6.8], [9.02, 0.33, 8.8], [7.08, 7.03, 5.34], [3.3, 9.77, 6.58], [2.03, 10.34, 1.5], [7.9, 6.2, 7.75], [5.94, 9.96, 6.38], [8.6, 3.98, 4.51], [3.41, 5.44, 2.4], [7.52, 4.56, 9.58], [3.48, 10.53, 9.92]], "Sc": [[4.56, 5.16, 0.49], [9.69, 0.27, 4.98], [4.15, 4.77, 4.71], [9.64, 3.12, 3.04], [5.96, 3.42, 8.32], [2.15, 3.78, 2.28], [3.88, 10.06, 2.28], [5.28, 2.7, 2.57], [10.51, 1.61, 8.27], [3.86, 6.22, 7.4], [2.97, 3.44, 7.68], [4.28, 9.31, 8.36], [0.7, 5.63, 5.36], [0.91, 4.07, 10.2], [10.28, 8.25, 3.82], [6.82, 8.16, 1.34], [5.6, 0.56, 10.66], [5.99, 8.63, 4.91]]}}, "density": {"method": "The volume that VASP's r²SCAN+rVV10 gave after the learned potential's quench.", "known_error": "It was 4% from the measured density (root mean square) in 45 oxide glasses and dense films.", "g_per_cm3": 7.15}, "thermal_conductivity": {"method": "Calculated by the harmonic theory of Allen and Feldman, in r²SCAN+rVV10 without spin, by our plane-wave PAW DFT code. That relaxed the cell's atoms again at its volume, to 0.003 eV/Å, and found its force constants by perturbation theory, at 500 eV and Γ. They were interpolated to 4×4×4 wavevectors, with the long-ranged forces of the Born charges. A mode's diffusivity sums its couplings to the others by the heat flux, and we gave that sum's delta function a Gaussian's standard deviation of 1.1 meV, which is four spacings of the lower half of the modes. The modes have Bose–Einstein statistics, and the structure is frozen at every temperature. Anharmonicity, the long free paths of sound waves, any electrons' heat and a film's interfaces are left out.", "known_error": "It usually reads low, and it failed its check on films. For about 55 bulk oxide glasses at room temperature, it gave a median 0.8 of the measured value, and 0.65 to 1.1 for eight in ten. About a quarter of those were measured as diffusivities, which we multiplied by our own heat capacities. For 19 oxide and nitride films the median was 0.8 too, but that range was 0.5 to 1.6, and it predicted the changes between one laboratory's films no better than assuming none. In–Zn and In–Ga–Zn oxides read 0.45 to 0.75, and no oxide of Hf or Zr could be checked. Other temperatures are nearly unchecked, and the cold values can be much lower still, as Si₃N₄'s was at 100 K.", "at_300_k_w_per_m_k": 0.95, "along_x_y_and_z_at_300_k_w_per_m_k": [0.968, 0.967, 0.916], "by_temperature_w_per_m_k": {"100 K": 0.425, "150 K": 0.622, "200 K": 0.771, "250 K": 0.876, "300 K": 0.95, "400 K": 1.04, "500 K": 1.09, "600 K": 1.12}}, "dielectric_response": {"method": "Perturbation theory in r²SCAN+rVV10 by our DFT code, on a shifted 2×2×2 mesh, with the ions' part from the harmonic modes at Γ. One soft mode can dominate that part in a cell.", "known_error": "These weren't themselves checked against measurements. In 356 oxide cells both constants were a median 2% above those of a method in VASP, whose static constant erred by about 25% against measured oxides. That one was 1.6 to 1.8 times too high for five of nine films with much La or Zr, and only 0.4 to 0.6 of the four highest measured constants, those of Nb₂O₅, SrTa₂O₆, LaLuO₃ and a bismuth borate.", "electronic_dielectric_constant": 4.44, "static_dielectric_constant": 23.1, "mean_born_charges_e": {"Hf": 5.0, "O": -2.51, "Sc": 3.78}}, "run_times": ["r²SCAN+rVV10 relaxation, perturbation theory with a field and Allen–Feldman sums in our DFT code (102 atoms): 889 s on 16 vCPUs (AMD EPYC)."]}